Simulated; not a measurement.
{"formula": "InTaCl6", "space_group": "R-3m", "property": "spin–orbit splittings at the band edges", "method": {"name": "r²SCAN with spin–orbit coupling", "program": "dft", "known_error": "In our tests on 11 semiconductors with no atom heavier than tellurium, r²SCAN's split-off energies were typically 5% under the measured ones (in Carrier and Wei, arXiv:cond-mat/0403409), while its gaps are usually too narrow, and its spin splittings have had only one test against measurement (Sakano et al., arXiv:1205.3005)."}, "notes": ["The bands, and so the gap, were made self-consistent with spin–orbit coupling, with no atom moved.", "The crystal has an inversion, which with time reversal keeps every level twofold, so no band's spins are split.", "Coordinates of k are in the reciprocal axes of the conventional cell.", "The remaining notes are on the crystal's structure and ground state.", "The gap of a halide in r²SCAN+rVV10 is typically 25 to 35% too narrow, by our tests."], "caution": "The crystal's structure or ground state is in some doubt; see the notes after the results.", "structure": {"cell": {"a": 9.416, "c": 8.436}, "sites": [["In", "3a", 0, 0, 0], ["Ta", "3b", 0, 0, 0.5], ["Cl", "18h", 0.1171, 0.8829, 0.6629]], "relaxed_in": "r²SCAN+rVV10", "starting_structure": "a calculated one from the Alexandria database"}, "values": {"r²SCAN_gap_without_the_coupling_eV": 2.48, "r²SCAN_gap_with_the_coupling_eV": 2.4, "valence_top_at": "near k = (0, 0.83, 0.5)", "conduction_bottom_at": "zone-boundary point k = (0.5, 0, 0.5)", "valence_spin_splitting_meV": 0, "valence_spin_splitting_coefficient_α_eV_Å": 0, "conduction_spin_splitting_meV": 0, "conduction_spin_splitting_coefficient_α_eV_Å": 0}, "ground_state": {"method": "r²SCAN+rVV10", "program": "dft", "energy_above_hull_meV_per_atom": 33, "magnetic_order": "none"}, "notes_on_the_results": {"notes": ["Without the coupling, neither edge is a threefold level that lies clear of the other bands, so no split-off energy is given.", "The remaining notes are on the crystal's structure and ground state.", "The crystal's relaxation began in space group C2/m with 8 atoms in the primitive cell, and ended within 0.03 Å of the higher symmetry of space group R-3m.", "The crystal's strongest bonds, judged by their lengths, formed layers before its relaxation, and now form a three-dimensional network.", "Another structure of this formula, one built by analogy with a form of TlTaCl₆, in space group Cc, lies 24 meV per atom below the crystal."]}, "run_times": {"this_property": ["r²SCAN single point, 2 runs (8 atoms): 6 s (45 k-points) and 14 s (192 k-points) on 4 vCPUs (Intel Xeon).", "r²SCAN single point with band energies, 3 runs (8 atoms, 45 k-points): from 5 s (bands at 30 k-points) to 22 s (bands at 102 k-points) on 4 vCPUs, summing to 46 s.", "r²SCAN+SOC single point with band energies (8 atoms, 45 k-points, with a search for the band edges over many further k-points): 11 s on 16 vCPUs (Intel Xeon).", "Together these used 7.3 vCPU-minutes."]}}